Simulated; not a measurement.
{"molecule": "CF3CN", "what": "The cross section and rate for the ionisation of trifluoroacetonitrile by electrons, with its polarisability, in the gas", "formula": "C2F3N", "smiles": "FC(F)(F)C#N", "about": "Each species is calculated as one molecule in vacuum, in its lowest form found. Molecules are chosen to fill series, and some have never been made.", "series": ["The ions of the trifluoromethyl compounds CF3X, in the gas", "The ions of the nitriles XCN, in the gas"], "method": {"structure": "The lowest form found of the neutral, a singlet, from starts that the learned potential OrbMol-v2 proposed. It was relaxed in ωB97X-D3(BJ), in PySCF.", "cross_section": "The binary-encounter-Bethe (BEB) model of Kim and Rudd (Phys. Rev. A 50, 3954), a formula with no fitted constant, on the binding and kinetic energies of Hartree–Fock orbitals from PySCF 2.15.1. Those are in def2-TZVP. The level with the largest share (98%) of the orbital that ωB97X-D3(BJ)'s ion lacks is moved to ωB97M-V's vertical ionisation energy, as is any that lies above that, and the others keep Hartree–Fock's energies, which are often too deep. The rates depend strongly on those levels, so they're rougher than the peak. It's the total over all the ions that a collision gives, but leaves out excitation followed by autoionisation. Orbitals of like energies are listed together.", "on_G₀W₀'s_levels": "The same sum, on ωB97X-D3(BJ)'s orbitals in that basis, with their binding energies from PySCF's G₀W₀ (density-fitted, by analytic continuation), and with no level moved. Each estimates a band of the photoelectron spectrum, without spin–orbit coupling, though beyond about 20 eV a real band often breaks up into satellites. Levels that DFT puts deeper than 40 eV only keep DFT's energies, and are marked so. A level's make-up is Löwdin's, in the free atoms' orbitals.", "dipole_and_polarisability": "ωB97M-V without its VV10 term, in PySCF, with all electrons in x2c-TZVPPall and diffuse functions. The polarisability is the electronic part alone, from the dipole in small static fields."}, "checks_against_measurements": ["On 13 measured peak cross sections of main-group molecules (etchants, CO2 and halides of Si, Ga, Ge and Sn), BEB on Hartree–Fock's levels is off by a mean of 1.54 Å² (20.6%), and it misses the limits that were set beforehand (20% in values, 50% in their differences, and 85% of those with the right sign). Its mean signed error is -9.8%, and its largest is 3.71 Å². Its differences between related molecules are 38% off, and 10 of the 11 that are clearly not zero have the right sign. On those 13, BEB on G₀W₀'s levels is off by 22.7%, and misses the limits too. On 7 more (alcohols, oxides of nitrogen and C2H2), which are too few to judge, the two are off by 12.5% and 20.6%, or 16.1% and 19.5% with a rough value for SiMe4.", "The rates, and the cross sections away from the peak, aren't checked.", "On 240 measured photoelectron bands up to 20 eV, of 50 small closed-shell molecules with no metal (matched in order), G₀W₀ is off by a mean of 0.24 eV (1.6%) and at most 1.0 eV, which passes the limit of 3% that was set beforehand. On 58 measured first bands of closed shells, many with heavy atoms, G₀W₀ is off by a mean of 0.15 eV (1.3%) and at most 0.5 eV, which passes the limit of 3% that was set beforehand. Radicals' aren't checked.", "On 16 measured polarisabilities (of hydrides, halides, three metallocenes and OsO4), ωB97M-V is off by a mean of 0.31 Å³ (3.6%), which passes the limit of 6% that was set beforehand, as do its trends. Its mean signed error is -2.2%, and its largest is 0.93 Å³. Its differences between related molecules are 11% off, and 23 of the 23 that are clearly not zero have the right sign."], "vertical_ionisation_energy_eV": {"ωB97M-V": 14.03, "PBE0-D3(BJ)": 13.96, "r²SCAN-D4": 13.72, "B2GP-PLYP-D3(BJ)": 14.29, "CCSD(T)": 14.34}, "Hartree–Fock_orbitals_[binding_eV,kinetic_eV,electrons]": [[14.5, 39.6, 4, "moved to the ionisation energy"], [16.6, 58.0, 2], [18.9, 79.6, 2], [18.9, 95.0, 2], [19.4, 91.1, 4], [20.6, 84.9, 4], [23.8, 75.7, 4], [25.0, 64.7, 2], [29.0, 69.3, 2], [34.8, 61.6, 2], [45.8, 104.9, 4], [48.5, 90.9, 2], [308.2, 435.6, 2], [315.3, 436.5, 2], [425.5, 602.2, 2], [718.0, 1013.4, 6]], "BEB_cross_section_Å²": {"15 eV": 0.0987, "20 eV": 0.758, "30 eV": 2.69, "50 eV": 5.1, "70 eV": 6.15, "100 eV": 6.64, "200 eV": 6.1, "500 eV": 4.03, "1000 eV": 2.57}, "its_peak": {"eV": 113, "Å²": 6.67}, "BEB_rate_coefficient_for_Maxwellian_electrons_m³_per_s": {"kT = 2 eV": {"value": 1.8e-17, "with_the_methods'_highest_and_lowest_ionisation_energies": [1.5e-17, 2.1e-17]}, "kT = 3 eV": {"value": 2.8e-16, "with_the_methods'_highest_and_lowest_ionisation_energies": [2.5e-16, 3.1e-16]}, "kT = 5 eV": {"value": 3.2e-15, "with_the_methods'_highest_and_lowest_ionisation_energies": [3e-15, 3.4e-15]}, "kT = 10 eV": {"value": 2.6e-14, "with_the_methods'_highest_and_lowest_ionisation_energies": [2.5e-14, 2.7e-14]}}, "on_G₀W₀'s_levels": {"G₀W₀_levels_[binding_eV,kinetic_eV,electrons,make-up]": [[14.3, 44.4, 4, "49% N 2p, 40% C 2p"], [14.7, 59.3, 2, "59% N 2p, 24% N 2s"], [16.5, 96.9, 2, "100% F 2p"], [16.8, 82.0, 2, "71% F 2p"], [17.1, 89.8, 4, "95% F 2p"], [18.1, 85.0, 4, "98% F 2p"], [21.7, 77.4, 4, "72% F 2p"], [22.6, 66.4, 2, "52% F 2p, 34% C 2p"], [25.9, 69.9, 2, "29% C 2p, 28% F 2p"], [29.8, 62.8, 2, "42% N 2s, 28% C 2s"], [39.7, 105.2, 4, "81% F 2s"], [40.9, 89.1, 2, "67% F 2s, 22% C 2s", "DFT's"], [281.9, 435.0, 2, "99% C 1s", "DFT's"], [288.4, 436.0, 2, "99% C 1s", "DFT's"], [393.7, 601.4, 2, "99% N 1s", "DFT's"], [676.0, 1012.8, 6, "100% F 1s", "DFT's"]], "BEB_cross_section_Å²": {"15 eV": 0.0761, "20 eV": 1.04, "30 eV": 3.33, "50 eV": 6.02, "70 eV": 7.14, "100 eV": 7.63, "200 eV": 6.93, "500 eV": 4.54, "1000 eV": 2.88}, "its_peak": {"eV": 109, "Å²": 7.65}, "BEB_rate_coefficient_for_Maxwellian_electrons_m³_per_s": {"kT = 2 eV": 2.1e-17, "kT = 3 eV": 3.5e-16, "kT = 5 eV": 4e-15, "kT = 10 eV": 3.2e-14}, "agreement": "Its first level, at 14.28 eV, is 2% above ωB97M-V's vertical ionisation energy. Its peak is 15% above that on Hartree–Fock's levels, and its rate at kT = 3 eV is 23% above theirs."}, "in_ωB97M-V": {"dipole_moment_D": 1.39, "mean_polarisability_Å³": 4.75}, "atoms_in_ωB97X-D3(BJ)_Å": "F 0.000 0.000 0.000; C 0.439 -1.234 0.245; F -0.012 -1.622 1.437; F -0.047 -2.055 -0.685; C 1.928 -1.262 0.226; N 3.073 -1.284 0.212", "run_times": ["ωB97X-D3(BJ) relaxations of a neutral species, with its vibrations, and its single points in four functionals and with spin–orbit coupling, and its ions at that structure, its Hartree–Fock orbitals and its dipole in small fields, in PySCF (6 atoms): 257 s on 4 vCPUs (AMD EPYC).", "ωB97X-D3(BJ) single points of a neutral and its cation, with the neutral's Hartree–Fock orbitals and G0W0 levels, in PySCF (6 atoms): 20 s on 4 vCPUs (AMD EPYC)."]}